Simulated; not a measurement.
{"fragment": "AlH3(N(CH3)3)", "formula": "AlC3H12N", "covered_by": "Ta*, 25 in the cell, or 17.9 a nm²", "face": "Al₃Ta(110)", "about": "Part of a network of reactions for the thermal atomic layer deposition of Al3Ta on itself. The slab was cut from the crystal at rev-vdW-DF2's lattice (a = 3.846, c = 8.550 Å), and is 8.1 Å thick, with its lowest 57% of atoms held and Al outermost. In rev-vdW-DF2 it had the lowest surface energy of 23 endings of 9 low-index faces that aren't polar, each in its smallest cell, at chemical potentials midway between those of the film's equilibria with its two neighbouring solids. In rev-vdW-DF2's tests of this slab with Cl, CO and an adatom, a finer k-mesh than the energies' moved an energy of adsorption by up to 0.01 eV (0.7%), a wider cell (where the site was the same) by 0.01 eV (0.6%), and more held layers by 0.04 eV (2.3%), where the percentages are of those energies' mean size.", "method": "Plane-wave PAW DFT in our DFT code. rev-vdW-DF2 made the structures and vibrations, from starts that learned potentials proposed, and r²SCAN+rVV10, optB88-vdW and RPBE are single points on those structures. optB88-vdW is close kin to rev-vdW-DF2, so their agreement shows little. RPBE has no dispersion, so it binds large fragments too weakly, to the slab and to each other. A star marks what is adsorbed. Energies are electronic, with no zero-point energy unless they say so. PET-MAD ran with D3 dispersion. The slab is Al66Ta18, with its lowest 48 atoms held, in a cell of 1.40 nm² by 30 Å, with a dipole correction. Its k-mesh is 2×2 shifted for structures and 3×3 for energies, which are extrapolated from a Gaussian smearing of 0.2 eV. Each energy had a search for lower electronic states. rev-vdW-DF2's also tested for a magnet, and the other methods have spin only where it found one. In a bond or a structure the slab's atoms are marked (s) and the layer's (l), and z is from the slab's highest atom under the layer alone. Atoms count as bonded within 1.22 times the sum of their covalent radii plus 0.1 Å, and hollows of different stacking aren't told apart. Wavenumbers are with the slab held still, so by the reduced mass the stretch of a bond to one of its atoms is too low, by up to about half where that atom is much the lighter. The layer is held still too, so the stretch of a heavy atom's bond to one of its light atoms can be several times too low. The layer serves as the surface. Its atoms stay near their places in the lowest arrangement found in which all touch the slab, and none of the slab's moves by over about 1.8 Å. Each energy is taken against that layer alone. Whatever the equation names is added to the whole layer. Whether such a layer would form, or last at a process's temperature, isn't tested here.", "the_layer_alone_in_rev-vdW-DF2": {"copies_by_their_bonds": {"Ta to 1 Al": 11, "Ta to 4 Al and 1 Ta": 6, "Ta to 5 Al": 6, "Ta to 2 Al": 2}, "contacts_of_bonding_length_between_copies": {"Ta–Ta": 77}, "it_rebuilds_the_face": "It moves atoms of the slab by up to about 1.1 Å."}, "known_errors": ["Against 9 binding energies of H, O and small molecules on Ru, Rh and Ir, derived from measurements, the mean absolute error was 0.33 eV (29% of the mean size) in rev-vdW-DF2, 0.49 (43%) in r²SCAN+rVV10, 0.33 (29%) in optB88-vdW and 0.29 (25%) in RPBE. In rev-vdW-DF2, all of them were too strong. RPBE's error is mostly that of NH₃ and two alkanes, which it binds too weakly or not at all. In rev-vdW-DF2, 7 differences between them of over 0.2 eV (0.61 on average) were 25% off, and 100% had the right sign. So rev-vdW-DF2 missed our pass mark (0.2 eV and 25%, with differences under 50% off and 85% right in sign). Trends between faces are barely tested. No measured case had a halogen, a precursor or a large ligand, or was on Mo or a compound.", "In all 26 whole reactions that were checked against tabulated enthalpies (of metal halides, carbonyls and RuO₄), all four methods put the way from the gaseous precursor to the film too far uphill, by a mean 1.6 to 1.9 eV a molecule (47% to 57% of the mean size). Their spread doesn't show this error, and how it's shared among the steps is unknown.", "That check is of clean faces. Among spectators only two values were checked, water's binding among O on Ru and CO's barrier to burning among O on Rh (with 0.44 of a layer, against the measured 0.5), and the mean absolute error was 0.18 eV (20% of the mean size) in rev-vdW-DF2, 0.33 (37%) in r²SCAN+rVV10, 0.18 (21%) in optB88-vdW and 0.27 (30%) in RPBE. These are too few for a pass.", "A lower arrangement may exist. A fragment that is no step's reactant has seldom had such a start.", "Of 161 random states and tops on covered faces, a search twice as long from another seed found one lower by over 0.1 eV for 29 (18%), by 1.12 eV at most, and only a higher one for 25. It found one for 1 of the 2 that had none.", "In 14 random cases with no spin in the narrower cells, VASP's r²SCAN+rVV10 gave the saddles' heights over their two ends within 0.008 eV of this program's on average (1.0% of their mean size), and 0.04 eV at worst."], "search": "The learned potential PET-MAD relaxed 112 starts, and then 96 changes to the lowest. The starts brought the free molecule down onto the layer, and as that could bond its centre to the surface, 72 more were docked. Another learned potential relaxed the lowest again, with more starts. DFT relaxed 4 of the proposed structures.", "reaction": "AlH3(N(CH3)3)(g) → AlH3(N(CH3)3)*", "its_energy_eV": {"covered": {"rev-vdW-DF2": -4.16, "r²SCAN+rVV10": -4.7, "optB88-vdW": -4.03, "RPBE": -3.17, "range": "1.53 eV, 38% of their mean size (0.67 eV without RPBE)", "signs": "agree"}, "clean": {"rev-vdW-DF2": -1.6, "r²SCAN+rVV10": -1.83, "optB88-vdW": -1.53, "RPBE": -0.76}}, "rise_from_the_clean_face_eV": {"rev-vdW-DF2": -2.56, "r²SCAN+rVV10": -2.87, "optB88-vdW": -2.5, "RPBE": -2.42, "range": "0.45 eV, 17% of their mean size (0.37 eV without RPBE)", "signs": "agree"}, "in_rev-vdW-DF2": {"bonded": "Al to 5 Ta; H to 1 Ta (×2); H to 2 Ta", "bonded_on_the_clean_face": "Al to 4 Al and 1 Ta; H to 1 Al (×3)", "bonds_to_the_slab_Å": {"Al1–Ta(l)": [2.73, 2.75, 2.94, 3.0, 3.14], "H15–Ta(l)": [1.92], "H16–Ta(l)": [1.92], "H17–Ta(l)": [1.99, 2.02]}, "own_bonds_Å": {"Al1–N6": 2.09, "C2–N6": 1.49, "N6–C7": 1.49, "N6–C11": 1.49, "Al1–H15": 1.8, "Al1–H16": 1.78}, "bader_charge_e": -0.59, "bader_charges_e": {"Al1": 1.51, "C2": 0.28, "N6": -1.12, "C7": 0.28, "C11": 0.28}, "work_function_eV": {"the_layer_alone": 4.11, "with_it": 3.17}, "wavenumbers_cm-1": "54 62 75 131 153 180 233 255 268 291 297 339 368 414 420 460 498 528 802 975 979 993 1019 1034 1076 1083 1086 1213 1223 1227 1246 1388 1389 1422 1428 1429 1435 1440 1449 1451 1463 1467 2918 2924 2929 2997 3008 3017 3030 3040 3051", "structure_Å": "Al1 0.00 0.00 3.42; C2 -1.32 1.02 5.84; H3 -2.18 0.41 5.51; H4 -1.37 1.17 6.93; H5 -1.36 1.99 5.33; N6 -0.06 0.32 5.49; C7 1.10 1.13 5.93; H8 1.07 2.11 5.45; H9 2.03 0.62 5.63; H10 1.08 1.25 7.02; C11 -0.02 -0.99 6.19; H12 -0.88 -1.60 5.87; H13 -0.05 -0.83 7.28; H14 0.90 -1.52 5.92; H15 -1.27 -1.24 3.73; H16 1.45 -0.98 3.77; H17 0.15 2.16 3.46; Ta(l) -1.34 -1.85 1.91; Ta(l) 1.57 -1.78 2.04; Ta(l) 0.14 0.21 0.44; Ta(l) -1.21 2.27 2.01; Ta(l) 1.49 2.34 1.96"}, "doubts": ["Some of these results are doubtful; see the notes after them."], "notes_on_the_results": {"doubts": ["AlH3(N(CH3)3)* is 0.45 eV higher in rev-vdW-DF2 in the lowest pose found with no bond past the usual limit.", "In rev-vdW-DF2 2 of 4 starts of AlH3(N(CH3)3)* didn't stay as they were. The lowest of those became AlH2(N(CH3)3)* + H*, 0.37 eV below the given state, which may be short-lived.", "On PET-MAD 63 of 112 starts of AlH3(N(CH3)3)* broke up, so it may split as it lands. Its state is only the lowest that stayed whole."]}, "run_times": ["a search for a fragment's layers with the learned potential PET-MAD (114 atoms): 4,065 s on 16 vCPUs (AMD EPYC).", "anneals by molecular dynamics, and relaxations with a learned potential, and not DFT (109 atoms): 120 s on one shared H100.", "relaxations with a learned potential, and not DFT, 2 runs (109 to 126 atoms): 1 to 21 s each on one shared H100.", "rev-vdW-DF2 relaxation of a slab in our DFT code, 5 runs (109 to 126 atoms): 406 to 1,522 s each on 16 vCPUs (AMD EPYC, Intel Xeon).", "rev-vdW-DF2 single point on a slab in our DFT code, with a search for lower electronic states, 3 runs (109 atoms): 85 to 1,186 s each on 16 vCPUs (AMD EPYC, Intel Xeon).", "a search for a fragment's poses with the learned potential PET-MAD (126 atoms): 2,257 s on 16 vCPUs (AMD EPYC).", "r²SCAN+rVV10 single point on a slab in our DFT code, with a search for lower electronic states, 2 runs (109 to 126 atoms): 296 to 1,128 s each on 16 vCPUs (AMD EPYC, Intel Xeon).", "optB88-vdW single point on a slab in our DFT code, with a search for lower electronic states, 2 runs (109 to 126 atoms): 197 to 247 s each on 16 vCPUs (AMD EPYC, Intel Xeon).", "RPBE single point on a slab in our DFT code, with a search for lower electronic states, 2 runs (109 to 126 atoms): 94 to 114 s each on 16 vCPUs (AMD EPYC).", "a run of our DFT code that needed more memory (126 atoms): 344 s on 16 vCPUs (AMD EPYC).", "rev-vdW-DF2 single point on a slab in our DFT code, with a search for lower electronic states (126 atoms): 947 s on 32 vCPUs (Intel Xeon).", "rev-vdW-DF2 force constants of an adsorbate by finite differences in our DFT code, 3 runs (126 atoms): 1,244 to 1,962 s each on 16 vCPUs (AMD EPYC, Intel Xeon)."]}